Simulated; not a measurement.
{"material": "GaSe-type GaInS₂ (S–Ga–In–S from the bottom) on GaSe-type GaInS₂ (S–In–Ga–S from the bottom), antiparallel", "series": ["One layer on GaSe-type GaInS₂ (S–In–Ga–S from the bottom), antiparallel, on a common lattice: the upper layer changes", "GaSe-type GaInS₂ (S–Ga–In–S from the bottom) on one layer, antiparallel, on a common lattice: the lower layer changes", "Bilayers of one compound, of GaSe's type, with a centre of inversion: the compound changes"], "method": "Plane-wave PAW DFT in VASP, with static nuclei and a dipole correction, for a free-standing stack. It's relaxed in r²SCAN+rVV10 at 480 eV and 12×12 k-points, and again in each of rev-vdW-DF2, optB86b-vdW and LDA, on that method's own lattice. The lattice is the lone layer's. HSE06-D3(BJ) gives single points on the r²SCAN+rVV10 structures, at 350 eV and 9×9 k-points. Levels are generalised Kohn–Sham ones, on the mesh and the lines of symmetry, or for HSE06 on its mesh and at the main method's edges and valleys. Spin–orbit coupling is left out unless it's named, and starts with spin were tried in r²SCAN+rVV10. Each layer's type of structure is assumed, and it may never have been made in that form. The whole upper layer is shifted along the cell's long diagonal, and at each shift only its mean place in the plane is held. Each stacking keeps its symmetry, which in the hollows is threefold. Barriers and stresses are read from a Fourier series through those energies and slopes. Real bilayers switch by moving their walls, so the barrier gives no coercive field. The FFT grids are set by hand, so that compared runs share them, and VASP warns wherever one is under its accurate size.", "definitions": "In the eclipsed stacking the facing anions lie over each other, and the hollow ones are a third and two thirds of the cell's long diagonal from it. A stacking's letters are its planes' sites from the bottom, with capitals for the anions and a space between layers. Two layers are parallel if the sites run the same way from the first plane of each to its second. The binding energy is against the layers alone on the same lattice, per area of one interface, and a spacing is between the facing planes of atoms.", "known_errors": ["Against measurements, r²SCAN+rVV10's mean absolute error, as a share of their mean, is 16% for the steps of BN's and four dichalcogenides' parallel stacks of 2 to 6 layers (chiefly Wang et al., arXiv:2108.07659, and Cao et al., arXiv:2407.20303; 14 values, mostly too low; 18% in changes between like cases, with 13 of 16 the right way; mark met); 2.8% for a BN bilayer's steps up to 1.7 GPa (arXiv:2609.30491; 5 values, mostly too high; 13% in changes between like cases, with 10 of 10 the right way; mark met); 6% for the splittings at K between the layers of WSe₂ (2 values; 36% in changes between like cases, with 1 of 1 the right way; mark met); 7% for bilayers' shear modes (10 values, mostly too low; 29% in changes between like cases, with 4 of 4 the right way; mark met); 6% for their breathing modes (7 values, mostly too low; 48% in changes between like cases, with 5 of 5 the right way; mark met); 51% for a shear wall's width in WS₂ (Weston et al., arXiv:1911.12664, who don't define it; 1 value, too high; mark missed); 0.3% for hexagonal layers' lattice constants, against their bulk crystals' (11 values, mostly too high; 2.2% in changes between like cases, with 53 of 53 the right way; mark met); 1.6% for the distances between layers' middles, against their bulk crystals' (13 values, mostly too high; 3.4% in changes between like cases, with 67 of 67 the right way; mark met). The marks are our own, and were set beforehand.", "Barriers and binding energies weren't checked against measurements. In an early sample of these bilayers, the bridge's energy differs from the RPA's by 6% (40 cases, and 30% at worst) in r²SCAN+rVV10, and by 77% (40 cases, mostly above, and 124% at worst) in HSE06-D3(BJ). Neither the RPA nor HSE06-D3(BJ) has its own spacings, on which that energy depends steeply.", "The LDA has no long-range dispersion. Its binding energies in an early sample of bilayers differ from r²SCAN+rVV10's by 34% (144 cases, mostly below, and 50% at worst).", "In an early sample, Quantum ESPRESSO differs from VASP by 7% (47 cases, mostly below, and at worst −9.9 against +1.9 mV) in the step, and 11% (56 cases, mostly below, and 18% at worst) in the bridge's energy. Each such percentage is the sum of the differences' sizes over the sum of the values'. A later case can differ by more than the sample's worst.", "A Janus layer's own step differs between the codes through Quantum ESPRESSO's potentials, which were made for PBE. In one MoSSe layer its step is 11% under VASP's with PseudoDojo's and 5% over with SG15's, while harder potentials move VASP's by under 2%.", "Band edges and gaps weren't checked against measurements. These methods' gaps, HSE06's included, are usually under a free layer's quasiparticle gap."], "layers_from_the_bottom": [{"layer": "GaSe-type GaInS₂ (S–In–Ga–S from the bottom)", "structure": "of GaSe's type", "r²SCAN+rVV10": {"own_lattice_constant_A": 3.709, "strain_percent": 0.0, "size_of_its_own_step_V": 0.405}}, {"layer": "GaSe-type GaInS₂ (S–Ga–In–S from the bottom)", "structure": "of GaSe's type", "r²SCAN+rVV10": {"own_lattice_constant_A": 3.709, "strain_percent": 0.0, "size_of_its_own_step_V": 0.405}}], "symmetry": "The pair has a centre of inversion at every shift, so no stacking has a dipole, and it isn't a sliding ferroelectric.", "lattice_constant_A": {"r²SCAN+rVV10": 3.709, "rev-vdW-DF2": 3.734, "optB86b-vdW": 3.724, "LDA": 3.66}, "binding_energy_in_the_lower_hollow_meV_per_A2": {"r²SCAN+rVV10": 15.1, "LDA": 9.16}, "stackings": {"first hollow": {"sites": "AbbA BaaB", "spacing_A": {"r²SCAN+rVV10": 3.155, "rev-vdW-DF2": 3.11, "optB86b-vdW": 3.104, "LDA": 2.998}, "upward_force_left_on_the_upper_layer_eV_per_A_per_cell": {"HSE06-D3(BJ)": -0.061}, "shear_mode_of_rigid_layers_per_cm": {"r²SCAN+rVV10": 15.4, "rev-vdW-DF2": 14.6, "optB86b-vdW": 14.9, "LDA": 15.5}, "breathing_mode_of_rigid_layers_per_cm": {"r²SCAN+rVV10": 28.9, "rev-vdW-DF2": 28.6, "optB86b-vdW": 29.0, "LDA": 29.3}, "gap_eV": {"r²SCAN+rVV10": 2.039, "rev-vdW-DF2": 1.461, "rev-vdW-DF2 with spin–orbit coupling": 1.46, "optB86b-vdW": 1.542, "LDA": 1.65, "HSE06": 2.52}, "valence_and_conduction_edges_against_the_vacuum_above_eV": {"r²SCAN+rVV10": [-6.555, -4.516], "rev-vdW-DF2": [-6.46, -4.999], "rev-vdW-DF2 with spin–orbit coupling": [-6.457, -4.997], "optB86b-vdW": [-6.447, -4.905], "LDA": [-6.438, -4.788], "HSE06": [-6.864, -4.344]}, "their_places": {"r²SCAN+rVV10": ["0.14 of the way from Γ to K, with 50% and 50% on the layers from the bottom", "Γ, with 50% and 50% on the layers from the bottom"], "rev-vdW-DF2 with spin–orbit coupling": ["0.17 of the way from Γ to K, with 50% and 50% on the layers from the bottom", "Γ, with 50% and 50% on the layers from the bottom"], "HSE06": ["0.14 of the way from Γ to K, with 50% and 50% on the layers from the bottom", "Γ, with 50% and 50% on the layers from the bottom"]}}, "second hollow": {"sites": "AbbA CbbC", "energy_over_the_first_hollow_meV_per_cell": {"r²SCAN+rVV10": 1.51, "optB86b-vdW": -4.51, "LDA": -3.09, "HSE06-D3(BJ)": -4.27}, "spacing_A": {"r²SCAN+rVV10": 3.091, "rev-vdW-DF2": 3.01, "optB86b-vdW": 3.011, "LDA": 2.865}, "upward_force_left_on_the_upper_layer_eV_per_A_per_cell": {"HSE06-D3(BJ)": -0.058}, "shear_mode_of_rigid_layers_per_cm": {"r²SCAN+rVV10": 16.4, "rev-vdW-DF2": 17.0, "optB86b-vdW": 17.1, "LDA": 18.9}, "breathing_mode_of_rigid_layers_per_cm": {"r²SCAN+rVV10": 26.7, "rev-vdW-DF2": 26.6, "optB86b-vdW": 26.9, "LDA": 26.8}, "gap_eV": {"r²SCAN+rVV10": 1.975, "rev-vdW-DF2": 1.393, "rev-vdW-DF2 with spin–orbit coupling": 1.391, "optB86b-vdW": 1.475, "LDA": 1.55, "HSE06": 2.458}, "valence_and_conduction_edges_against_the_vacuum_above_eV": {"r²SCAN+rVV10": [-6.527, -4.552], "rev-vdW-DF2": [-6.422, -5.03], "rev-vdW-DF2 with spin–orbit coupling": [-6.419, -5.027], "optB86b-vdW": [-6.41, -4.935], "LDA": [-6.378, -4.828], "HSE06": [-6.835, -4.377]}, "their_places": {"r²SCAN+rVV10": ["0.14 of the way from Γ to K, with 50% and 50% on the layers from the bottom", "Γ, with 50% and 50% on the layers from the bottom"], "rev-vdW-DF2 with spin–orbit coupling": ["0.17 of the way from Γ to M, with 50% and 50% on the layers from the bottom", "Γ, with 50% and 50% on the layers from the bottom"], "HSE06": ["0.14 of the way from Γ to K, with 50% and 50% on the layers from the bottom", "Γ, with 50% and 50% on the layers from the bottom"]}}, "bridge": {"sites": "midway between the hollows", "energy_over_the_first_hollow_meV_per_cell": {"r²SCAN+rVV10": 17.16, "LDA": 15.86, "HSE06-D3(BJ)": 20.49}, "spacing_A": {"r²SCAN+rVV10": 3.26, "LDA": 3.081}, "upward_force_left_on_the_upper_layer_eV_per_A_per_cell": {"HSE06-D3(BJ)": -0.061}}, "eclipsed": {"sites": "AbbA AccA", "energy_over_the_first_hollow_meV_per_cell": {"r²SCAN+rVV10": 75.45, "optB86b-vdW": 75.38, "LDA": 63.09, "HSE06-D3(BJ)": 101.95}, "spacing_A": {"r²SCAN+rVV10": 3.835, "rev-vdW-DF2": 3.74, "optB86b-vdW": 3.734, "LDA": 3.724}, "upward_force_left_on_the_upper_layer_eV_per_A_per_cell": {"HSE06-D3(BJ)": -0.058}}}, "sliding_between_the_hollows": {"methods_agree_on_the_lower_hollow": "no", "barrier_from_the_lower_hollow_meV_per_cell": {"r²SCAN+rVV10": 17.26, "LDA": 18.99}, "barrier_from_the_lower_hollow_meV_per_A2": {"r²SCAN+rVV10": 1.448, "LDA": 1.636}, "barrier_from_the_higher_hollow_meV_per_cell": {"r²SCAN+rVV10": 15.75, "LDA": 15.89}, "largest_shear_stress_out_of_the_lower_hollow_MPa": {"r²SCAN+rVV10": 330.0, "optB86b-vdW": 374.0, "LDA": 418.0}}, "r²SCAN+rVV10_along_the_long_diagonal": {"shift_from_the_eclipsed_stacking_A": [0.0, 1.071, 2.142, 2.677, 3.212, 3.748, 4.283, 5.354], "energy_meV_per_cell": [75.45, 47.85, 0.0, 9.11, 17.16, 11.04, 1.51, 49.13], "spacing_A": [3.835, 3.525, 3.155, 3.212, 3.26, 3.185, 3.091, 3.538]}, "r²SCAN+rVV10_structure_in_the_first_hollow": {"cell_A": [[3.2124, -1.8547, 0.0], [3.2124, 1.8547, 0.0], [0.0, 0.0, 28.0]], "fractional_positions": {"S": "0.0000 0.0000 0.2685; 0.0000 0.0000 0.4437; 0.3333 0.3333 0.5563; 0.3333 0.3333 0.7315", "In": "0.3333 0.3333 0.3137; 0.0000 0.0000 0.6863", "Ga": "0.3333 0.3333 0.4072; 0.0000 0.0000 0.5928"}}, "run_times": ["r²SCAN+rVV10 relaxation in VASP, 3 runs (4 atoms): 318 to 598 s each on 8 vCPUs (AMD EPYC, Intel Xeon).", "r²SCAN+rVV10 relaxation in VASP, 3 runs (8 atoms): 723 to 960 s each on 16 vCPUs (AMD EPYC).", "r²SCAN+rVV10 relaxation in VASP, 6 runs (8 atoms): 684 to 1,258 s each on 32 vCPUs (AMD EPYC).", "r²SCAN+rVV10 single point and bands in VASP, 2 runs (8 atoms): 305 to 314 s each on 32 vCPUs (AMD EPYC).", "r²SCAN+rVV10 single points in VASP, 2 runs (8 atoms): 1,028 to 1,148 s each on 16 vCPUs (AMD EPYC).", "rev-vdW-DF2 relaxation in VASP, 5 runs (4 to 8 atoms): 107 to 775 s each on 8 vCPUs (AMD EPYC).", "rev-vdW-DF2 relaxation in VASP, 5 runs (8 atoms): 307 to 483 s each on 16 vCPUs (AMD EPYC, Intel Xeon).", "rev-vdW-DF2 single point and bands in VASP, 2 runs (8 atoms): 157 to 216 s each on 16 vCPUs (AMD EPYC, Intel Xeon).", "rev-vdW-DF2 single point and bands with spin–orbit coupling in VASP, 2 runs (8 atoms): 517 to 959 s each on 32 vCPUs (AMD EPYC, Intel Xeon).", "rev-vdW-DF2 single points in VASP, 2 runs (8 atoms): 678 to 1,080 s each on 8 vCPUs (AMD EPYC).", "optB86b-vdW relaxation in VASP, 5 runs (4 to 8 atoms): 60 to 900 s each on 8 vCPUs (AMD EPYC, Intel Xeon).", "optB86b-vdW relaxation in VASP, 5 runs (8 atoms): 354 to 525 s each on 16 vCPUs (AMD EPYC).", "optB86b-vdW single point and bands in VASP, 2 runs (8 atoms): 169 to 173 s each on 16 vCPUs (AMD EPYC, Intel Xeon).", "optB86b-vdW single points in VASP, 2 runs (8 atoms): 857 to 1,385 s each on 8 vCPUs (AMD EPYC, Intel Xeon).", "LDA relaxation in VASP, 5 runs (4 to 8 atoms): 72 to 458 s each on 8 vCPUs (AMD EPYC).", "LDA relaxation in VASP, 5 runs (8 atoms): 259 to 370 s each on 16 vCPUs (AMD EPYC).", "LDA single point and bands in VASP, 2 runs (8 atoms): 104 to 171 s each on 16 vCPUs (AMD EPYC).", "LDA single points in VASP, 2 runs (8 atoms): 582 to 610 s each on 8 vCPUs (AMD EPYC).", "HSE06-D3(BJ) single point in VASP, 4 runs (8 atoms): 1,582 to 3,102 s each on 32 vCPUs (AMD EPYC).", "r²SCAN+rVV10 single points with spin in VASP, 2 runs (8 atoms): 725 to 947 s each on 16 vCPUs (AMD EPYC).", "r²SCAN+rVV10 single points of the layers, together and alone, in VASP, 2 runs (8 atoms): 308 to 529 s each on 16 vCPUs (AMD EPYC, Intel Xeon)."]}